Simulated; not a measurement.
{"formula": "HfMo2O8", "space_group": "P-31c", "property": "dielectric response", "method": {"name": "r²SCAN perturbation theory for the field, and r²SCAN+rVV10 finite displacements for the vibrations, at 0 K", "program": "dft", "known_error": "In our tests against measurements, in r²SCAN, electronic permittivities under 5, in transition metals' compounds, were typically 10% off (4 crystals), and static ones under 20 were 4% off (85, mostly measured at room temperature)."}, "notes": ["The indices and the reflectance, at normal incidence, hold well below the gap and above the vibrations, and the polarisability is by Clausius and Mossotti's relation. A single permittivity is a mean over directions, and the single index and the reflectance follow from the mean electronic permittivity. The principal indices are listed lowest first, and the birefringence is their spread.", "Tensors have x along a and y in the plane of a and b, and a Born tensor is that of the atom at its site's listed position, with a row for each direction of the field. An element's sites are numbered in the structure's order.", "The listed frequencies are harmonic, at Γ and transverse, with each degenerate set given once, and a negative one is imaginary. Stability away from Γ wasn't calculated.", "The values leave out spin–orbit coupling.", "The remaining notes are on the crystal's structure and ground state.", "A real form can lie above another if it is made at high pressure or temperature. DFT can also misrank two forms, as r²SCAN puts rutile above anatase, and hcp Co above bcc.", "In a wide-gap oxide of Ti, V, Nb, Ta, Mo or W, the gap in r²SCAN+rVV10 is typically 0 to 15% below the measured edge of absorption, by our tests."], "caution": "Some of these results are doubtful; see the notes after them.", "structure": {"cell": {"a": 10.069, "c": 11.401}, "sites": [["Hf", "2b", 0, 0, 0], ["Hf", "4f", "1/3", "2/3", 0.0296], ["Mo", "12i", 0.0166, 0.3429, 0.6529], ["O", "12i", 0.0052, 0.1693, 0.1047], ["O", "12i", 0.0514, 0.3643, 0.8001], ["O", "12i", 0.1634, 0.4966, 0.1307], ["O", "12i", 0.1618, 0.5008, 0.5721]], "relaxed_in": "r²SCAN+rVV10", "starting_structure": "a calculated one from the Materials Project"}, "values": {"static_permittivity": 11.3, "electronic_permittivity": 3.81, "ionic_permittivity": 7.48, "refractive_index": 1.95, "principal_refractive_indices": [1.871, 1.993, 1.993], "birefringence": 0.122, "reflectance_below_the_gap": 0.104, "electronic_polarisability_Å3_per_formula_unit": 19.3, "static_permittivity_tensor": [[13.3, 0, 0], [0, 13.3, 0], [0, 0, 7.28]], "electronic_permittivity_tensor": [[3.97, 0, 0], [0, 3.97, 0], [0, 0, 3.5]], "born_charges_e": [{"site": "Hf1", "mean": 7.22, "tensor": [[7.81, -0.53, 0], [0.53, 7.81, 0], [0, 0, 6.03]]}, {"site": "Hf2", "mean": 7.3, "tensor": [[7.97, 0.28, 0], [-0.28, 7.97, 0], [0, 0, 5.96]]}, {"site": "Mo", "mean": 4.67, "tensor": [[5.08, 0, -0.12], [-0.04, 4.85, -0.14], [0.64, 0.36, 4.09]]}, {"site": "O1", "mean": -2.33, "tensor": [[-2.05, 1.73, 1.01], [1.59, -3.44, -1.54], [0.85, -1.18, -1.51]]}, {"site": "O2", "mean": -1.29, "tensor": [[-0.9, 0.04, -0.34], [0.04, -0.56, -0.21], [-0.52, -0.26, -2.39]]}, {"site": "O3", "mean": -2.38, "tensor": [[-2.01, -1.77, 0.73], [-1.75, -3.77, 1.25], [0.73, 1.13, -1.35]]}, {"site": "O4", "mean": -2.31, "tensor": [[-1.68, -1.26, 0.99], [-1.37, -3.43, 1.92], [0.7, 1.39, -1.83]]}], "infrared_active_frequencies_cm-1": [40, 51, 79, 89, 98, 108, 112, 125, 140, 148, 150, 159, 162, 172, 179, 190, 193, 202, 213, 214, 220, 226, 269, 269, 272, 282, 286, 298, 299, 314, 316, 331, 347, 359, 373, 375, 388, 765, 767, 773, 779, 784, 879, 898, 928, 989, 997, 998, 1012], "permittivity_that_each_adds": [0.0, 0.08, 0.02, 0.0, 0.0, 0.01, 0.04, 0.19, 0.01, 0.02, 0.0, 0.05, 0.3, 0.0, 2.54, 0.07, 1.08, 0.05, 0.32, 0.04, 0.05, 0.05, 0.0, 0.01, 0.03, 0.05, 0.0, 0.3, 0.1, 0.01, 0.01, 0.0, 0.07, 0.01, 0.04, 0.03, 0.0, 0.22, 1.32, 0.0, 0.03, 0.0, 0.31, 0.0, 0.0, 0.0, 0.0, 0.0, 0.01], "other_optical_frequencies_cm-1": [-18, 53, 55, 55, 56, 64, 82, 86, 100, 100, 104, 110, 112, 115, 128, 156, 156, 158, 159, 163, 166, 168, 168, 175, 177, 182, 184, 191, 194, 199, 208, 212, 213, 221, 225, 226, 267, 267, 277, 278, 279, 289, 308, 309, 310, 312, 314, 330, 336, 340, 343, 352, 354, 359, 359, 363, 375, 381, 385, 405, 420, 765, 777, 779, 780, 784, 790, 792, 898, 928, 948, 955, 986, 989, 998, 1007, 1012, 1022, 1024, 1028, 1031], "highest_polar_longitudinal_frequency_cm-1": 1028}, "ground_state": {"method": "r²SCAN+rVV10", "program": "dft", "energy_above_hull_meV_per_atom": 22, "magnetic_order": "none"}, "notes_on_the_results": {"notes": ["Of the 7.48 that the ions add to the mean permittivity, 2.54 comes from the vibration at 179 cm⁻¹ (kinetic energy 43% Hf, 41% O and 16% Mo), 1.32 from that at 767 cm⁻¹ (80% O and 20% Mo) and 1.08 from that at 193 cm⁻¹ (61% O, 26% Hf and 13% Mo).", "The lowest optical vibration's kinetic energy is 45% O, 41% Hf and 14% Mo, and the highest one's 89% O and 11% Mo.", "The lowest frequency is too near zero to tell whether the crystal would distort, since for such a vibration a real one under 23 cm⁻¹ can't be told from an imaginary one.", "By site, the lowest vibration's kinetic energy is 23% Hf1, 22% O2, 18% Hf2, 14% Mo and 12% O1.", "The structure's symmetry forbids piezoelectricity.", "The remaining notes are on the crystal's structure and ground state.", "The crystal lies 22 meV per atom above another structure of this formula, one from the Materials Project in space group C2/c."]}, "run_times": {"this_property": ["r²SCAN+rVV10 finite-difference Γ-point phonons with their ground state (66 atoms, 12 k-points): 12 min on 16 vCPUs (AMD EPYC).", "r²SCAN DFPT permittivity and Born charges with their ground state (66 atoms, 12 k-points, further k-points of its own for the field's response): 2.4 min on 16 vCPUs (AMD EPYC).", "Together these used 3.7 vCPU-hours."]}}